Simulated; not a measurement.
{"defect": "a dangling bond on Si, backed by three Si (a model of the Pb1 centre)", "passivant": "CH₃", "place": "0.7 Å into the Si from interface 2, Si(001) under SiO₂", "stack": "SiO₂ on Si(001)", "series": ["one dangling bond's passivants (at H136, a dangling bond on Si, backed by three Si (a model of the Pb1 centre)) in a stack of SiO₂ on Si(001), by the passivant", "CH₃ on the dangling bonds in a stack of SiO₂ on Si(001)"], "model": "The clean cell has 258 atoms and is 12.2 × 12.2 Å in the plane. It repeats 18 Å of Si and 12 Å of amorphous SiO₂, with no vacuum. In the plane the Si has r²SCAN's lattice constant (a = 5.444 Å). The film is one small, fully bonded network of about 2.3 g/cm³, which stands in for the glass. The channel's atoms with one, two and three bonds to O number 2, 6 and 2 at interface 1, and 4, 5 and 2 at interface 2. The cell is one of 48 networks that were annealed by switching bonds under a model of springs, with six H atoms on chosen sorts of site. The learned potential PET-MAD relaxed the lowest, and r²SCAN chose among eight for a low energy, a clean gap, a small field in the channel and a usual density. The cell was aged until 47 anneals and pushes with PET-MAD proposed nothing that r²SCAN put 0.01 eV lower. r²SCAN then relaxed its atoms and its period. A real interface has many local structures, and this is only one.", "method": "Plane-wave PAW DFT in our DFT code, with waves that fade out about a cutoff of 510 eV and end at 561, the one k-point (¼, ¼, ¼) and 0.01 eV of Gaussian smearing. The meta-GGA r²SCAN and the screened hybrid HSE06 each relaxed all the atoms, at a fixed lattice. The learned potential PET-MAD, which knows no charge, relaxed 12 starts of the bare defect and 70 with the passivant, and proposed their forms. Rough neutral single points, and then the relaxed states' orbitals, suggested which charges could be stable with the Fermi level between about -1.6 and 2.7 eV on HSE06's scale below. No charge past ±4 was tried, nor past ±2 in a cell that differs from the clean one only by an O atom or an added H. r²SCAN relaxed the likeliest forms, and any that were built by rule, with the charge +1, 0 or −1 when bare and 0 with the passivant. In each charge that the passivated one held, it also relaxed any new form among the lowest two that another learned potential found from those forms and 32 or more distortions. For the passivated defect that search had two rounds, whose starts and forms are counted together, repeats included. The second had more and other distortions, and handed up to twice as many forms to r²SCAN. HSE06 relaxed the lowest of them, and further starts. Each charge's lowest state was then solved again with a free spin and a search for lower electronic states. A charge counts only if it stays at the defect, and its periodic images are removed by this study's own solution of Komsa and Pasquarello's model for layered dielectrics. The single points are only of the charges that HSE06 holds. So small a cell can't show a shallow level. A layer's band edges are calculated apart, in the same functional on a k-mesh, and lined up by the potential at its inner atoms. They are the bulk material's, and lack a thin layer's confinement, though a monolayer's are those of the lone sheet. A crystal's have r²SCAN's shift from spin–orbit coupling, which nothing else has, and a glass's lie in the tails of its bands. No energy has vibrations or temperature.", "known_errors": "Against 10 measured activation energies of H₂'s reaction with dangling bonds and of the H's loss, with zero-point terms, HSE06 was 0.35 eV off on average (16% of their size). That missed our marks, but beat predicting no change between like cases. The others' mean misses were: HISS 0.36 eV (17%), r²SCAN 0.39 eV (18%). At the Si and Ge of a channel, its barriers counted from H₂ in the gas were on average 0.33 eV too low (21%), and its energies to free an H atom 0.48 eV too high (18%). Some of the measured barriers count from H₂ dissolved in the oxide, which could move that first error by 0.1 eV (6%) either way. Those are all in Si, SiGe, SiC or SiO₂, and no other material's, passivant's or step's energy was checked. r²SCAN's anharmonic X–H stretches were on average 2.6% from 12 measured ones, some of them on free surfaces. That failed our check, as it did no better between like cases than predicting no change. Against 10 measured levels of dangling bonds at Si and SiC under SiO₂, HSE06 was 0.58 eV off on average (28% of the gap). That failed our check, as it did no better between like cases than predicting no change. On Si its +1/0 levels were on average 0.31 eV too low (28%), and its 0/−1 levels 0.13 eV too high (12%). On SiC those of a C adatom over a second-layer C, which may not be the measured centre, were 2.01 eV too high (62%). Against 46 measured levels of main-group defects in bulk crystals, placed in the middle of such stacks' channels, HSE06 gave a value for 43, and was 0.13 eV off on average (7% of the gap). That missed our marks, but beat predicting no change between like cases. Against 24 measured levels of transition metals placed likewise, HSE06 was 0.18 eV off on average (13% of the gap). That passed our check. Against 9 measured levels in insulators, which are less surely assigned, HSE06 gave a value for 7, and was 0.54 eV off on average (8% of the insulator's calculated gap), mostly too low. That missed our marks, but beat predicting no change between like cases. Against 36 measured valence offsets at insulators, HSE06 was 0.73 eV off on average (36% of their size), mostly too low. That missed our marks, but beat predicting no change between like cases. HSE06's isotropic hyperfine couplings were a median of 22% from 9 measured ones. That missed our marks, but beat predicting no change between like cases. This stack's HSE06 barrier for holes from Si into amorphous SiO₂, as a mean over its interfaces, is 0.74 eV (17%) under the median of 4 laboratories' measurements. This stack's HSE06 barrier for electrons from the valence edge of Si into amorphous SiO₂, as a mean over its interfaces, is 0.49 eV (12%) under the median of 2 laboratories' measurements. A 4×4 k-mesh moved r²SCAN's formation energies of seven defects by up to 0.03 eV (about 1%) in a stack on Si that is 12 Å wide, and a Si vacancy's by 0.18 eV (about 5%) in one of 11 Å. The search for forms had one round unless the method says two, and it can miss a lower one, above all in a glass. After one round, a harder search put some charge over 0.1 eV lower in r²SCAN in 18 of 70 random defects, by 0.55 eV on average (19% of those formation energies) and up to 1.3. After two, a third round did so in 8 of 50 others, by 0.47 eV on average (23% of those formation energies) and up to 1.0. A state with fewer than two unpaired electrons had our DFT code's light search for lower electronic states, and its standard one lowered none of 180 such states. In 139 defects, VASP's r²SCAN levels on the same structures differed by 0.02 eV on average (0.8% of the first layer's HSE06 gap). In 73 cases drawn at random, a wider search from another seed found a passivated form over 0.1 eV lower in r²SCAN for 21, by up to 3.44 eV (74% of its binding energy). In 69 cases, VASP's r²SCAN binding energy on the same structures differed by 0.03 eV on average (0.5%).", "notes": ["The stack was built round an H atom at this site, so a larger passivant may have less room than one that was there as the insulator grew.", "In each charge the search preferred forms in which the passivant stays as a cap on that atom. One with other bonds can be lower.", "Bare: At a level outside the gap of Si, one of the two charges would in time give its carrier to those bands. It stays at the defect here, since this thin cell's gap is wider or its own atoms hold it.", "With the passivant: No other charge was run, as no form had an orbital at the defect that could take one in that range. This cell can't show a shallow level.", "With the passivant: The defect may have further levels in its own layer's wider gap, since a charge whose orbital lies in the bands of Si can't be kept on it here.", "With the passivant: In charge 0 it lies 0.5 Å into the amorphous SiO₂ from interface 2, Si(001) under SiO₂."], "conventions": "Edges, levels and orbitals count from each functional's own valence edge of Si, where that layer comes nearest to the bare defect. A built-in field makes that edge vary with depth, which moves any energy that changes the charge. A binding energy is what it takes to remove the passivant, and a reaction energy is negative where passivation gives energy off. A solid element has its r²SCAN structure, a dense k-mesh, and no spin unless it's Cr, Mn, Fe, Co or Ni. An energy at an edge or at mid-gap has the Fermi level there in Si, and each defect in its lowest held charge. Atoms keep their numbers in the clean stack, added ones follow those, and z runs across the layers. Each near atom is at its periodic image nearest the defect, so a bond may cross the cell's edge. An IAO charge is an atom's charge in our DFT code's intrinsic atomic orbitals.", "band_edges_eV": {"HSE06": {"Si": {"valence": 0.0, "conduction": 1.13}, "amorphous SiO₂": {"valence": -3.86, "conduction": 3.61}}, "HISS": {"Si": {"valence": 0.0, "conduction": 1.41}, "amorphous SiO₂": {"valence": -4.38, "conduction": 4.17}}, "TASK": {"Si": {"valence": 0.0, "conduction": 1.0}, "amorphous SiO₂": {"valence": -3.65, "conduction": 4.84}}, "r²SCAN": {"Si": {"valence": 0.0, "conduction": 0.76}, "amorphous SiO₂": {"valence": -3.27, "conduction": 3.1}}, "G₀W₀ from HSE06, in the bulk crystal, on HSE06's scale, with no like correction to the defect's levels": {"known_error": "G₀W₀'s edges aren't shown to be better than the hybrids'. It has no vertex terms or vibrations, its gap of Si is 1.41 eV, or 26% over the 1.12 measured at room temperature, and a start from r²SCAN made seven crystals' gaps 6 to 15% narrower.", "Si": {"valence": -0.55, "conduction": 0.86}}}, "binding_energy_eV": {"against a free CH₃ radical": {"with both in charge 0": {"HSE06": 2.83, "HISS": 2.9, "r²SCAN": 2.82}, "at the valence edge": {"HSE06": 2.83, "HISS": 2.9, "r²SCAN": 2.82}, "at mid-gap": {"HSE06": 2.83, "HISS": 2.9, "r²SCAN": 2.82}, "at the conduction edge": {"HSE06": 2.66, "HISS": 2.78, "r²SCAN": 2.75}}}, "reaction_energy_at_mid-gap_eV": {"exchanging atoms with graphite and H₂ molecules": {"HSE06": -1.72, "HISS": -1.9, "r²SCAN": -1.72}, "from CH₄, giving off 1/2 H₂": {"HSE06": -0.35, "HISS": -0.45, "r²SCAN": -0.48}}, "effect on the gap of Si": {"bare, it has a deep level in the gap; with the passivant, it is neutral across the gap": ["HSE06", "HISS", "r²SCAN"]}, "lowest_held_charges_as_the_Fermi_level_rises_through_that_gap": {"bare": {"HSE06": ["0", "−1"], "HISS": ["0", "−1"], "TASK": ["0", "−1"], "r²SCAN": ["0", "−1"]}, "passivated": {"HSE06": ["0"], "HISS": ["0"], "r²SCAN": ["0"]}}, "charge_transition_levels_eV": {"bare": {"+1/0": {"HSE06": -0.14, "HISS": -0.06, "TASK": -0.48, "r²SCAN": -0.38}, "0/−1": {"HSE06": 0.95, "HISS": 1.29, "TASK": 0.72, "r²SCAN": 0.69}}, "passivated": "No deep level was found."}, "agreement_of_the_functionals": {"spread_of_the_binding_energy_at_mid-gap": "0.08 eV, or 3% of HSE06's binding energy", "all_give_the_reaction_with_the_elements_one_sign": true, "all_give_one_effect_on_the_gap": true}, "bare_at_mid-gap_in_HSE06": [{"charge": "0", "net_spin_moment_mu_B": 1, "atoms": [{"atom": "Si7", "bonds_angstrom": {"Si17": 2.331, "Si16": 2.35, "Si8": 2.392}, "bond_angles_degrees": [109.7, 110.3, 111.4], "iao_charge": -0.12, "iao_charge_in_the_clean_stack": -0.01}], "largest_move_of_a_host_atom_angstrom": {"within 5 Å": 0.09, "beyond": 0.02}, "hirshfeld_spins": {"Si7": 0.6}, "hyperfine_couplings_MHz": [{"atom": "Si7", "isotope": "Si-29", "isotropic": -285.4, "principal_values": [-432.0, -212.8, -211.3]}, {"atom": "Si28", "isotope": "Si-29", "isotropic": -31.6, "principal_values": [-41.2, -27.4, -26.1]}, {"atom": "Si27", "isotope": "Si-29", "isotropic": -30.4, "principal_values": [-37.9, -27.7, -25.6]}, {"atom": "Si8", "isotope": "Si-29", "isotropic": -6.8, "principal_values": [-12.5, -4.9, -3.1]}], "localised_orbitals": [{"eV": -0.35, "spin": "up", "filling": 1.0, "share_on_the_near_atoms": 0.53, "largest_shares": {"Si7": 0.28, "Si28": 0.04, "Si17": 0.04}}, {"eV": 1.27, "spin": "down", "filling": 0.0, "share_on_the_near_atoms": 0.68, "largest_shares": {"Si7": 0.39}}], "included_correction_for_periodic_images_eV": 0.0}], "passivated_in_HSE06": [{"charge": "0", "net_spin_moment_mu_B": 0, "atoms": [{"atom": "C259", "bonds_angstrom": {"H260": 1.082, "H261": 1.088, "H262": 1.088, "Si7": 1.859}, "bond_angles_degrees": [106.7, 107.9, 108.8, 109.1, 111.7, 112.5], "iao_charge": -0.77}, {"atom": "H260", "bonds_angstrom": {"C259": 1.082}, "iao_charge": 0.19}, {"atom": "H261", "bonds_angstrom": {"C259": 1.088}, "iao_charge": 0.19}, {"atom": "H262", "bonds_angstrom": {"C259": 1.088}, "iao_charge": 0.17}, {"atom": "Si7", "bonds_angstrom": {"C259": 1.859, "Si17": 2.332, "Si16": 2.368, "Si8": 2.4}, "bond_angles_degrees": [100.5, 108.8, 108.9, 109.6, 112.0, 116.6], "iao_charge": 0.21, "iao_charge_in_the_clean_stack": -0.01}], "new_bonds_angstrom": {"Si7–C259": 1.86, "C259–H260": 1.08, "C259–H261": 1.09, "C259–H262": 1.09}, "largest_move_of_a_host_atom_angstrom": {"within 5 Å": 0.16, "beyond": 0.08}, "included_correction_for_periodic_images_eV": 0.0, "near_atoms_angstrom": {"C259": [-0.08, -0.01, -0.12], "H262": [-1.07, -0.04, 0.33], "H261": [-0.03, 0.87, -0.76], "H260": [0.05, -0.89, -0.73], "Si7": [1.14, 0.07, 1.27], "O191": [1.8, 0.07, -2.47], "Si17": [0.17, 1.73, 2.59], "O204": [-2.79, -1.4, -0.5], "O215": [-0.96, -1.8, -2.45], "O205": [1.63, 2.53, -1.52], "Si16": [1.22, -1.94, 2.51], "Si143": [-2.44, -1.26, -2.07], "O240": [-2.4, 0.27, -2.56], "Si8": [3.38, 0.71, 0.7], "O209": [2.46, -2.21, -1.25], "Si160": [2.63, 1.4, -2.08], "O257": [-2.14, 2.97, 0.82], "Si4": [-0.67, 3.52, 1.29], "Si170": [2.37, -1.43, -2.66], "Si2": [-3.56, -1.64, 0.93], "O217": [0.24, 4.04, 0.01], "Si12": [-3.65, 0.41, 2.23], "Si163": [-0.28, -2.23, -3.86], "O135": [4.44, -0.44, 1.07], "O134": [3.9, 1.96, 1.57]}}], "hydrogen's_vibrations_in_r²SCAN": {"charge": "0", "stretches_with_only_that_bond's_atoms_moving_per_cm": [{"bond": "C259–H262", "length_angstrom": 1.088, "with_H": {"harmonic": 3104, "anharmonic_fundamental": 2985}, "with_D": {"harmonic": 2279, "anharmonic_fundamental": 2215}}]}, "run_times": ["r²SCAN relaxation in our DFT code, 18 runs (257 to 261 atoms): 66 to 365 s each on 16 vCPUs (AMD EPYC, Intel Xeon, Intel Xeon 6975P-C).", "search of the defect's forms with the learned potential PET-MAD, 3 runs (257 to 261 atoms): 237 to 812 s each on 16 vCPUs (AMD EPYC).", "r²SCAN single point with a search for lower states in our DFT code, 5 runs (257 to 261 atoms): 102 to 223 s each on 16 vCPUs (AMD EPYC, Intel Xeon 6975P-C).", "r²SCAN rough single points on the proposed forms in our DFT code, 4 runs (257 to 261 atoms): 18 to 129 s each on 16 vCPUs (AMD EPYC, Intel Xeon).", "HSE06 relaxation in our DFT code (258 atoms): 20 s on one H100.", "HSE06 single point with a search for lower states in our DFT code, 3 runs (257 to 258 atoms): 33 to 40 s each on one H200.", "HSE06 relaxation in our DFT code, 4 runs (257 to 261 atoms): 246 to 451 s each on 16 vCPUs (AMD EPYC, Intel Xeon).", "HSE06 single point with a search for lower states in our DFT code (257 atoms): 34 s on one H100.", "HISS single point with a search for lower states in our DFT code, 3 runs (257 to 258 atoms): 57 to 60 s each on one H200.", "HISS single point with a search for lower states in our DFT code (257 atoms): 69 s on one H100.", "TASK single point with a search for lower states in our DFT code, 4 runs (257 to 258 atoms): 103 to 197 s each on 16 vCPUs (AMD EPYC).", "relaxations with a learned potential, and not DFT, 2 runs (261 atoms): 7 to 15 s each on one shared H100.", "HSE06 single point with a search for lower states in our DFT code (261 atoms): 768 s on 32 vCPUs (AMD EPYC).", "HISS single point with a search for lower states in our DFT code (261 atoms): 592 s on 32 vCPUs (AMD EPYC).", "r²SCAN displacements of hydrogen in our DFT code (261 atoms): 434 s on 16 vCPUs (Intel Xeon)."]}